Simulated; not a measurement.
{"title": "On HfF₄(100), one Hf atom takes 1 tfac in exchange for the surface's halide", "sort": "ligand exchange", "process": "A model of a step in thermal atomic layer etching. Materials and reagents are varied systematically, so this pair needn't be a known or workable etch.", "surface": "HfF₄(100). The reacting atom is one of the top Hf atoms, chosen for its low coordination. It starts with 6 F as neighbours, of which 1 F is terminal.", "notation": "Each energy is that of its equation's right side less the left, so it's negative where energy is released. What isn't in square brackets is a gas. tfac is trifluoroacetylacetonate.", "series": [{"series": "On fluorides and fluorinated surfaces, a metal atom takes 1 tfac in exchange for the surface's halide", "what_changes": "the surface", "here": "HfF₄(100)"}, {"series": "On HfF₄(100), one Hf atom takes 1 of an anionic ligand in exchange for the surface's halide", "what_changes": "the ligand", "here": "tfac"}, {"series": "On HfF₄(100), one Hf atom takes one tfac after another", "what_changes": "their number", "here": 1}], "method": {"slab": "The slab was cut from the crystal, at r²SCAN+rVV10's lattice, as a stoichiometric and nonpolar one whose ending the learned potential PET-MAD chose. Both its sides were relaxed in r²SCAN+rVV10 before its lowest atoms were held. For this record DFT relaxed all but the 54 held atoms of the slab's 160 (Hf₃₂F₁₂₈), in a periodic cell of 12.51 by 12.51 Å at 104° (1.52 nm²) that is 32.5 Å high.", "dft": "Plane-wave PAW DFT in our DFT code, with a cutoff of 570 eV (around which the plane waves fade out), the Γ point alone, Gaussian smearing of 0.02 eV and a dipole correction. Each gas is one molecule in a box, at the same cutoff. Structures were converged on r²SCAN+rVV10's own forces, to 0.03 eV/Å unless a doubt says otherwise, by our optimiser, in which a learned potential only chooses the next point. Each energy is then a single point with a search for lower electronic states, magnetic ones included. The values in HSE06-D3(BJ), rev-vdW-DF2, RPBE and ωB97M-V are such single points on r²SCAN+rVV10's structures, and not those methods' own minima or saddles. RPBE has no dispersion term, so can put a state that dispersion binds, as it does a large adsorbed molecule, far too high.", "search": "Each changed surface was searched with the potential PET-MAD-S 1.6, learned from r²SCAN without spin, with D3(BJ) added, in 144 to 480 relaxations from random starts, short hot dynamics, ligands placed anew and hops of anions. Only forms in which every ligand is whole and bonded to the reacting atom, and no other metal atom has moved by over 1.6 Å, were counted. Those counts include a deeper search, from new starts and with more moves of anions, for the surface without its Hf atom and 4 F. The vacancy was also searched without the limit on moves, which gained 0.1 eV at most. Molecules' shapes and spins were searched with the learned potential OrbMol-v2. DFT relaxed the lowest one or few of each, and its own lowest is given. A lower form may exist.", "crystal": "The bulk crystal is HfF₄ in the space group C2/c, relaxed in r²SCAN+rVV10, with a 3×3×4 mesh of k-points."}, "known_errors": ["This sort missed our check against the temperatures at which chlorosilanes and TiCl₄ begin to etch fluoride powders, which tests only an order. Over 17 cases, the energy of an atom's whole removal from one flat face in r²SCAN+rVV10 put 28 of 38 like pairs (74%) in the measured order, where the mark was 75% and chance gives 50%. Those cases rest on seven slabs, and no other ligand or sort of surface was tested.", "A search with twice the effort and another seed led DFT to a form of one of the changed surfaces over 0.1 eV lower in 11 of 46 repeated cases (by up to 1.33 eV). Those repeats were made without any deeper search. On halides, slabs with 1.5 to 2.1 times the atoms changed 12 cases' energies by 0.076 eV on average (2.1% of their mean size), and by at most 0.22. VASP, on the same structures and where it found the same total moments, changed 26 cases' energies by 0.035 eV on average (1.3% of their mean size), and by at most 0.18. A finer k-mesh changed 24 cases' energies by 0.007 eV on average (0.2% of their mean size), and by at most 0.08.", "With two or more ligands on the atom, one search alone can miss a far lower form. ", "Molecules and crystals passed our check of the changes between like cases, against measured or tabulated enthalpies, which include the vibrations that these energies lack. r²SCAN+rVV10's mean errors, with their shares of the enthalpies' mean size, were 0.17 eV (5%) for 19 sublimations of halides, 0.10 eV (9%) for 13 gaseous dimers and adducts, 0.31 eV (33%) for 9 gas reactions that each exchange two to four F for Cl (half of it from InF₃ alone) and 0.33 eV (35%) for 4 reactions that form gaseous acetylacetonates. In the first two groups its values mostly lie above the enthalpies. On r²SCAN+rVV10's structures the four shares were 4, 8, 50 and 52% in HSE06-D3(BJ); 11, 10, 39 and 46% in rev-vdW-DF2; 43, 42, 41 and 53% in RPBE; 4, 5, 35 and 24% in ωB97M-V.", "Energies are electronic ones, extrapolated to no smearing, with no zero-point, thermal or entropy terms and no spin–orbit coupling. They hold for this slab and coverage, and the slab's size wasn't varied for this case.", "These are differences between minima. No barrier was calculated, nor any decomposition of the ligands, and each gas is the one written molecule, though some would condense or form larger ones."], "values": [{"quantity": "energy to take up the last ligand from its acid", "definition": "[the starting surface] + Htfac → [the surface with 1 tfac on its Hf atom and 1 F fewer] + HF", "eV": {"r²SCAN+rVV10": -1.0, "HSE06-D3(BJ)": -0.91, "rev-vdW-DF2": -0.7, "RPBE": 0.32, "ωB97M-V": -1.1}, "agreement": "The 4 methods with dispersion agree on the sign, and span 0.40 eV, or 40% of r²SCAN+rVV10's value. RPBE, without dispersion, has the opposite sign to r²SCAN+rVV10."}, {"quantity": "energy for the atom to leave with its ligands", "definition": "[the surface with 1 tfac on its Hf atom and 1 F fewer] → [the surface without its Hf atom and 4 F] + HfF₃(tfac)", "eV": {"r²SCAN+rVV10": 4.47, "HSE06-D3(BJ)": 3.96, "rev-vdW-DF2": 3.33, "RPBE": 0.65, "ωB97M-V": 4.51}, "agreement": "The 4 methods with dispersion agree on the sign, and span 1.18 eV, or 26% of r²SCAN+rVV10's value. RPBE, without dispersion, has the same sign as r²SCAN+rVV10."}, {"quantity": "energy for the atom to leave as its plain halide", "definition": "[the starting surface] → [the surface without its Hf atom and 4 F] + HfF₄", "eV": {"r²SCAN+rVV10": 3.65, "HSE06-D3(BJ)": 3.23, "rev-vdW-DF2": 2.69, "RPBE": 0.81, "ωB97M-V": 3.69}, "agreement": "The 4 methods with dispersion agree on the sign, and span 1.00 eV, or 27% of r²SCAN+rVV10's value. RPBE, without dispersion, has the same sign as r²SCAN+rVV10."}, {"quantity": "energy of the whole removal from this site", "definition": "[the starting surface] + Htfac → [the surface without its Hf atom and 4 F] + HfF₃(tfac) + HF", "eV": {"r²SCAN+rVV10": 3.46, "HSE06-D3(BJ)": 3.05, "rev-vdW-DF2": 2.63, "RPBE": 0.97, "ωB97M-V": 3.42}, "agreement": "The 4 methods with dispersion agree on the sign, and span 0.83 eV, or 24% of r²SCAN+rVV10's value. RPBE, without dispersion, has the same sign as r²SCAN+rVV10."}, {"quantity": "energy of the whole removal from the bulk crystal", "definition": "[one Hf atom's share of the bulk crystal] + Htfac → HfF₃(tfac) + HF", "eV": {"r²SCAN+rVV10": 2.54, "HSE06-D3(BJ)": 2.2, "rev-vdW-DF2": 1.92, "RPBE": 0.65, "ωB97M-V": 2.5}, "agreement": "The 4 methods with dispersion agree on the sign, and span 0.62 eV, or 24% of r²SCAN+rVV10's value. RPBE, without dispersion, has the same sign as r²SCAN+rVV10."}], "states": {"about": "All of these are r²SCAN+rVV10's, unless a key names another method. An atom's number is its place in the cell, and a bonded neighbour is any atom within about 1.3 times the sum of the covalent radii. A slab's gap and edges are those of the whole thin slab at its k-points, surface states and underside included, so they aren't the material's own. Where a molecule has no bound empty level, its LUMO is a state of its box. The dipole is the whole cell's, and is positive where its positive end is on top. Numbers differ from state to state. Positions are those of the reacting atom, its ligands and their bonded neighbours, or of the atoms around a vacancy, with the vacuum along +z.", "each": [{"state": "the starting surface", "formula": "Hf₃₂F₁₂₈", "bonded_neighbours_Å": {"Hf30": "F148 1.87, F128 2.01, F134 2.02, F117 2.02, F139 2.04, F109 2.11"}, "bonds_that_tie_it_to_the_surface_Å": {"Hf30": [2.01, 2.02, 2.02, 2.04, 2.11]}, "bader_charges_e": {"Hf30": 2.91}, "gap_eV": {"r²SCAN+rVV10": 6.05, "HSE06-D3(BJ)": 7.61}, "band_edges_from_the_vacuum_eV": {"r²SCAN+rVV10": {"highest_filled": -10.83, "lowest_empty": -4.78}, "HSE06-D3(BJ)": {"highest_filled": -11.99, "lowest_empty": -4.38}}, "dipole_e_Å": 0.0, "positions_Å": "Hf30 4.20 6.51 17.83; F109 5.38 6.00 16.17; F117 4.10 4.52 18.15; F128 5.95 7.34 18.35; F134 3.69 8.34 17.14; F139 2.76 6.08 16.46; F148 3.32 6.80 19.46"}, {"state": "the surface with 1 tfac on its Hf atom and 1 F fewer", "formula": "Hf₃₂C₅H₄O₂F₁₃₀", "other_starts_relaxed_by_dft_lie_higher_by_eV": [0.02, 0.11, 0.37], "bonded_neighbours_Å": {"Hf30": "F134 2.04, F128 2.05, F109 2.06, F117 2.07, F139 2.10, O160 2.06, O169 2.06"}, "bonds_that_tie_it_to_the_surface_Å": {"Hf30": [2.04, 2.05, 2.06, 2.07, 2.1]}, "ligands'_bonds_to_metal_atoms_Å": ["tfac: O160–Hf30 2.06, O169–Hf30 2.06"], "rise_from_its_starting_place_Å": 0.01, "bader_charges_e": {"Hf30": 2.9, "O160": -1.22, "O169": -1.23, "sum over the ligands": -0.56}, "gap_eV": {"r²SCAN+rVV10": 3.72, "HSE06-D3(BJ)": 4.57}, "band_edges_from_the_vacuum_eV": {"r²SCAN+rVV10": {"highest_filled": -7.78, "lowest_empty": -4.06}, "HSE06-D3(BJ)": {"highest_filled": -8.3, "lowest_empty": -3.73}}, "dipole_e_Å": 0.84, "positions_Å": "Hf30 4.24 6.52 17.84; F109 5.41 5.97 16.23; F117 3.93 4.48 17.96; F128 5.81 7.82 18.07; F134 3.53 8.32 17.20; F139 2.83 6.08 16.35; O160 2.63 6.65 19.11; C161 2.39 5.97 20.17; C162 0.94 6.08 20.65; F163 0.75 7.28 21.20; F164 0.64 5.14 21.55; F165 0.10 5.96 19.62; C166 3.31 5.25 20.90; C167 4.68 5.25 20.59; C168 5.66 4.47 21.37; O169 5.15 5.93 19.60; H170 2.97 4.70 21.77; H171 5.88 3.56 20.80; H172 5.28 4.18 22.34; H173 6.60 5.02 21.46"}, {"state": "Htfac", "formula": "C₅H₅O₂F₃", "bonded_neighbours_Å": {"H1": "O11 1.02"}, "bader_charges_e": {"H1": 0.65, "O11": -1.19}}, {"state": "HF", "formula": "HF", "bonded_neighbours_Å": {"H1": "F2 0.92"}, "bader_charges_e": {"H1": 0.72, "F2": -0.72}}, {"state": "the surface without its Hf atom and 4 F", "formula": "Hf₃₁F₁₂₄", "other_starts_relaxed_by_dft_lie_higher_by_eV": [0.05, 0.13, 0.31], "bonded_neighbours_Å": {"F136": "Hf30 1.91", "F115": "Hf24 1.88", "Hf21": "F126 1.88, F138 1.89, F108 2.01, F109 2.11, F125 2.13, F112 2.14", "Hf24": "F115 1.88, F140 1.89, F141 2.03, F116 2.07, F121 2.11, F130 2.13", "Hf29": "F143 1.86, F129 2.03, F123 2.05, F128 2.06, F127 2.06, F137 2.08", "Hf22": "F52 2.02, F50 2.03, F112 2.04, F53 2.04, F45 2.08, F118 2.08, F111 2.09", "F126": "Hf21 1.88", "Hf25": "F139 1.88, F131 1.91, F122 2.13, F141 2.14, F117 2.15, F114 2.16, F108 2.20"}, "gap_eV": {"r²SCAN+rVV10": 5.8, "HSE06-D3(BJ)": 7.39}, "dipole_e_Å": -0.1, "positions_Å": "Hf21 -1.84 -3.47 17.81; Hf22 -2.16 -6.42 15.01; Hf24 2.93 2.53 17.92; Hf25 -0.41 0.39 17.89; Hf29 2.57 10.26 16.90; F115 2.97 4.06 19.01; F126 -1.27 -4.56 19.22; F136 2.88 6.15 16.21"}, {"state": "HfF₃(tfac)", "formula": "HfC₅H₄O₂F₆", "bonded_neighbours_Å": {"Hf1": "F2 1.89, F4 1.89, F3 1.90, O5 2.10, O14 2.15"}, "bader_charges_e": {"Hf1": 2.79, "F2": -0.7, "F3": -0.71, "F4": -0.7, "O5": -1.24, "O14": -1.25}, "homo_lumo_gap_eV": {"r²SCAN+rVV10": 3.76, "HSE06-D3(BJ)": 4.6}, "positions_Å": "Hf1 10.26 7.49 9.91; F2 11.68 6.45 9.22; F3 9.03 6.11 10.38; F4 10.60 8.21 11.63; O5 8.73 8.21 8.67; C6 8.60 9.21 7.88; C7 7.23 9.25 7.21; F8 7.03 8.14 6.50; F9 6.26 9.34 8.13; F10 7.10 10.30 6.38; C11 9.54 10.18 7.61; C12 10.81 10.15 8.22; C13 11.83 11.20 7.92; O14 11.14 9.24 9.04; H15 9.30 10.97 6.92; H16 12.73 10.72 7.54; H17 12.10 11.69 8.86; H18 11.47 11.93 7.21"}, {"state": "HfF₄", "formula": "HfF₄", "bonded_neighbours_Å": {"Hf1": "F5 1.89, F2 1.89, F4 1.89, F3 1.89"}, "bader_charges_e": {"Hf1": 2.78, "F5": -0.69}}]}, "run_times": ["r²SCAN+rVV10 relaxation in our DFT code, with the learned potential PET-MAD choosing the steps, 13 runs (155 to 173 atoms): 59 to 818 s each on 16 vCPUs (AMD EPYC, Intel Xeon).", "r²SCAN+rVV10 single point in our DFT code, with a search for lower electronic states, 13 runs (155 to 173 atoms): 144 to 578 s each on 16 vCPUs (AMD EPYC, Intel Xeon).", "search for low forms with the learned potential PET-MAD and D3(BJ), 3 runs (155 to 173 atoms): 2,435 to 5,680 s each on 16 vCPUs (AMD EPYC, Intel Xeon).", "search for low forms with the learned potential PET-MAD and D3(BJ), 3 runs (155 to 160 atoms): 2,916 to 3,122 s each on 32 vCPUs (AMD EPYC).", "rev-vdW-DF2 single point in our DFT code, with a search for lower electronic states, 4 runs (155 to 173 atoms): 68 to 152 s each on 16 vCPUs (AMD EPYC, Intel Xeon 6975P-C).", "RPBE single point in our DFT code, with a search for lower electronic states, 4 runs (155 to 173 atoms): 55 to 237 s each on 16 vCPUs (AMD EPYC, Intel Xeon).", "HSE06-D3(BJ) single point in our DFT code, with a search for lower electronic states, 2 runs (155 to 160 atoms): 26 to 29 s each on one H200.", "ωB97M-V single point in our DFT code, with a search for lower electronic states, 2 runs (155 to 160 atoms): 72 to 75 s each on one H200.", "HSE06-D3(BJ) single point in our DFT code, with a search for lower electronic states, 2 runs (155 to 173 atoms): 26 to 33 s each on one H100.", "ωB97M-V single point in our DFT code, with a search for lower electronic states, 2 runs (155 to 173 atoms): 77 to 101 s each on one H100.", "search for a molecule's low forms with the learned potential OrbMol-v2, 4 runs (2 to 18 atoms): 16 to 129 s each on 8 vCPUs (AMD EPYC, Intel Xeon).", "r²SCAN+rVV10 relaxation of a molecule in our DFT code, with the learned potential OrbMol-v2 choosing the steps, 4 runs (2 to 18 atoms): 12 to 55 s each on 16 vCPUs (AMD EPYC, Intel Xeon).", "r²SCAN+rVV10 single point of a molecule in our DFT code, with a search for lower electronic states, 2 runs (15 to 18 atoms): 43 to 143 s each on 16 vCPUs (AMD EPYC, Intel Xeon).", "rev-vdW-DF2 single point of a molecule in our DFT code, with a search for lower electronic states, 2 runs (15 to 18 atoms): 20 to 112 s each on 16 vCPUs (AMD EPYC, Intel Xeon).", "RPBE single point of a molecule in our DFT code, with a search for lower electronic states, 2 runs (15 to 18 atoms): 10 to 62 s each on 16 vCPUs (AMD EPYC, Intel Xeon).", "HSE06-D3(BJ) single point of a molecule in our DFT code, with a search for lower electronic states, 2 runs (5 to 15 atoms): 11 to 19 s each on one H200.", "ωB97M-V single point of a molecule in our DFT code, with a search for lower electronic states (15 atoms): 22 s on one H200.", "r²SCAN+rVV10 single point of a molecule in our DFT code, with a search for lower electronic states, 2 runs (2 to 5 atoms): 32 to 57 s each on 8 vCPUs (AMD EPYC).", "rev-vdW-DF2 single point of a molecule in our DFT code, with a search for lower electronic states, 2 runs (2 to 5 atoms): 18 to 22 s each on 8 vCPUs (AMD EPYC).", "RPBE single point of a molecule in our DFT code, with a search for lower electronic states, 2 runs (2 to 5 atoms): 9 to 11 s each on 8 vCPUs (AMD EPYC).", "HSE06-D3(BJ) single point of a molecule in our DFT code, with a search for lower electronic states (2 atoms): 19 s on 8 vCPUs (AMD EPYC).", "ωB97M-V single point of a molecule in our DFT code, with a search for lower electronic states (2 atoms): 66 s on 8 vCPUs (AMD EPYC).", "HSE06-D3(BJ) single point of a molecule in our DFT code, with a search for lower electronic states (18 atoms): 12 s on one H100.", "ωB97M-V single point of a molecule in our DFT code, with a search for lower electronic states, 2 runs (5 to 18 atoms): 17 to 23 s each on one H100.", "r²SCAN+rVV10 single point of the bulk crystal in our DFT code, with a search for lower electronic states (30 atoms): 32 s on 16 vCPUs (AMD EPYC).", "rev-vdW-DF2 single point of the bulk crystal in our DFT code, with a search for lower electronic states (30 atoms): 13 s on 16 vCPUs (AMD EPYC).", "RPBE single point of the bulk crystal in our DFT code, with a search for lower electronic states (30 atoms): 12 s on 16 vCPUs (AMD EPYC).", "HSE06-D3(BJ) single point of the bulk crystal in our DFT code, with a search for lower electronic states (30 atoms): 26 s on one H200.", "ωB97M-V single point of the bulk crystal in our DFT code, with a search for lower electronic states (30 atoms): 43 s on one H200."]}